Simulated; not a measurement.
{"formula": "W2MoTe2S4", "space_group": "P-6m2", "property": "orbital make-up of the electronic states", "method": {"name": "r²SCAN+rVV10, with Löwdin's projections of the states", "program": "our DFT code", "known_error": "In our tests on 61 crystals, our DFT code and VASP agreed within 0.05 eV on a centre and 1 point on a share nine times in ten, but another choice of orbitals often changes a share by 10 to 60% of itself, and typically moves a centre by 0.1 eV, or by 0.3 for an early metal's d and 0.7 for a metal's p."}, "notes": ["Our DFT code projects the states on free atoms' orbitals, made orthogonal by Löwdin's method, and our own script averages over energy, so counts and shares are approximate.", "A shell's centre is the mean energy of the middle 80% of its filled states, over all its element's atoms, and its marks are the means around their 10% and 90% points. Its count includes its share of the bonds, so a formally empty shell has one too.", "Energies are from the valence-band top, and states are counted down to −17 eV. A shell may have gaps between its marks, so its centre is a mean and needn't be a level. Weight in a distant band can pull a mark far out, and the centre too.", "The shares of the highest filled and the lowest empty state are means over any states that are degenerate with them. Those within 0.3 eV can differ, since a flatter band nearby can outweigh that state.", "The rest of the states lies in shells that aren't named, such as most elements' outer s, or in no orbital, as between the atoms. Most metals' empty p shells aren't projected on, so their neighbours' counts and shares take in part of that weight.", "These states are calculated without spin–orbit coupling, which would split Te 5p and W 5d, and could mix or swap the make-up of the band edges."], "caution": "The crystal's structure or ground state is in some doubt; see the notes after the results.", "structure": {"cell": {"a": 3.275, "c": 20.287}, "sites": [["W", "2g", 0, 0, 0.3333], ["Mo", "1c", "1/3", "2/3", 0], ["Te", "2g", 0, 0, 0.0938], ["S", "2h", "1/3", "2/3", 0.2579], ["S", "2h", "1/3", "2/3", 0.4086]], "relaxed_in": "r²SCAN+rVV10", "starting_structure": "a calculated one from the Alexandria database"}, "values": {"filled_shells": {"W 5d": {"electrons_per_atom": 4.9, "centre_eV": -4.58, "lower_mark_eV": null, "upper_mark_eV": -1.9}, "Mo 4d": {"electrons_per_atom": 5.5, "centre_eV": -2.61, "lower_mark_eV": -6.9, "upper_mark_eV": -0.6}, "Te 5s": {"electrons_per_atom": 1.8, "centre_eV": -11.67, "lower_mark_eV": -13.5, "upper_mark_eV": -6.0}, "Te 5p": {"electrons_per_atom": 4.0, "centre_eV": -3.65, "lower_mark_eV": -6.7, "upper_mark_eV": -1.0}, "S 3p": {"electrons_per_atom": 4.3, "centre_eV": -4.93, "lower_mark_eV": -7.3, "upper_mark_eV": -2.8}}, "shares_within_0.3_eV_of_the_valence_band_top_percent": {"Te 5p": 76, "Mo 4d": 20, "the rest": 3}, "shares_within_0.3_eV_of_the_conduction_band_bottom_percent": {"W 5d": 83, "S 3p": 7, "the rest": 10}, "shares_of_the_highest_filled_state_percent": {"Te 5p": 92, "Mo 4d": 5, "the rest": 3}, "shares_of_the_lowest_empty_state_percent": {"W 5d": 84, "S 3p": 5, "the rest": 11}}, "ground_state": {"method": "r²SCAN+rVV10", "program": "our DFT code", "energy_above_hull_meV_per_atom": 87, "magnetic_order": "none"}, "notes_on_the_results": {"notes": ["Part of W 5d lies far down, among the s bands, which pull its lower mark down to −10.0 eV, so that isn't given as a value.", "The remaining notes are on the crystal's structure and ground state.", "In r²SCAN+rVV10, a gap as narrow as this crystal's is often half the real one, or less.", "Spin–orbit coupling takes the ground state's density of states at the Fermi level from 0.00 to 0.03 per eV per atom."]}, "run_times": {"this_property": ["Our DFT code, r²SCAN+rVV10 single point with density of states (9 atoms, 432 k-points, 1,200-point k-mesh for the density of states): 25 s on 16 vCPUs (Intel Xeon)."]}}